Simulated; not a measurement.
{"formula": "KLi3B4O8", "space_group": "R-3", "property": "effective masses", "method": {"name": "r²SCAN without spin–orbit coupling or phonons, as the bare bands' conductivity masses, averaged over each edge's carriers at 300 K", "program": "The DFT code and BoltzTraP2 26.3.1", "known_error": "We have no test on bands as narrow as its holes', whose masses depend strongly on the functional, and whose real carriers often hop as small polarons, while in our tests the electrons' masses of 12 semiconductors were 8% off HSE06's."}, "notes": ["A carrier's mass is the harmonic mean over directions.", "The distance to the next band is the least at one k-point, among the states within 0.1 eV of the edge.", "Coordinates of k are in the reciprocal axes of the conventional cell.", "The remaining notes are on the crystal's structure and ground state.", "The gap in r²SCAN is typically 20 to 30% too narrow, by our tests."], "structure": {"cell": {"a": 9.192, "c": 19.75}, "sites": [["K", "3a", 0, 0, 0], ["K", "6c", 0, 0, 0.3252], ["Li", "3b", 0, 0, 0.5], ["Li", "6c", 0, 0, 0.1685], ["Li", "18f", 0.0205, 0.4072, 0.7176], ["B", "18f", 0.0034, 0.5949, 0.4207], ["B", "18f", 0.0106, 0.5047, 0.1662], ["O", "18f", -0.0004, 0.7833, 0.5346], ["O", "18f", 0.005, 0.5076, 0.3669], ["O", "18f", 0.0518, 0.8158, 0.1138], ["O", "18f", 0.047, 0.2285, 0.2156]], "relaxed_in": "r²SCAN", "starting_structure": "a measured one from the Crystallography Open Database"}, "values": {"electron_mass_mₑ": 0.77, "electron_masses_by_direction_mₑ": {"in the ab plane": 0.83, "along c": 0.68}, "electron_density_of_states_mass_mₑ": 0.76, "effective_density_of_conduction_states_at_300_K_per_cm3": 1.6e+19, "conduction_bottom_at": "Γ", "distance_to_the_next_conduction_band_eV": 1.06, "hole_mass_mₑ": 12, "hole_masses_by_direction_mₑ": {"in the ab plane": 17, "along c": 7.7}, "hole_density_of_states_mass_mₑ": 12, "effective_density_of_valence_states_at_300_K_per_cm3": 1.1e+21, "valence_top_at": "zone-boundary point k = (0, 0, 1.5)", "distance_to_the_next_valence_band_eV": 0.01}, "ground_state": {"method": "r²SCAN", "program": "dft", "energy_above_hull_meV_per_atom": 0, "magnetic_order": "none"}, "run_times": {"this_property": ["r²SCAN single point with band energies, 6 runs (48 atoms, 3×3×3 k-mesh): from 6 s (bands at 1 k-point) to 83 s (bands at 320 k-points) on 16 vCPUs (AMD EPYC), summing to 3.9 min.", "BoltzTraP2, band interpolation and Boltzmann transport (48 atoms, 10 bands, 252 irreducible k-points): 5 s on 4 vCPUs (AMD EPYC).", "Together these used 62 vCPU-minutes."]}}